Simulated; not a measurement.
{"formula": "TlBa2SbO6", "space_group": "Fm-3m", "property": "Seebeck coefficient against doping and temperature", "of": {"carriers": "electrons"}, "method": {"name": "Boltzmann equation at a constant relaxation time, on r²SCAN's bands with spin–orbit coupling", "program": "The DFT code and BoltzTraP2 26.3.1", "known_error": "In our tests on 18 doped crystals with gaps under 1 eV in r²SCAN, it missed 76 measured coefficients by 24 μV/K in the median, and nine in ten by under 100."}, "notes": ["BoltzTraP2 interpolated the bands from 75 k-points that symmetry leaves distinct, and misses further points near the edges by about 2 meV.", "The undoped values hang on the gap, and the coefficient above all on the assumption that electrons and holes have the same relaxation time.", "Each mass is that of one parabolic band with as many electrons and the same conductivity or Seebeck coefficient. Those are of the electrons alone, and count the undoped crystal's own among them.", "While one sign of carrier conducts, the coefficient depends on how the relaxation time changes with energy, and not on its length. The second set of values has scattering in proportion to the density of states, which in doped crystals missed measurements by more, nearly always falling short, and sometimes had the wrong sign.", "Doping only moves the Fermi level in the static crystal's bands, which is crude at 10²¹ per cm³. Phonon drag and polarons are left out, and whether the crystal can be so doped or so heated isn't calculated."], "caution": "Some of these results are doubtful; see the notes after them.", "values": {"net_doping_per_cm3": [1e+18, 1e+19, 1e+20, 1e+21], "seebeck_coefficient_microvolt_per_K": {"300 K": [-216, -77, -22, null], "600 K": [-136, -124, -44, null], "900 K": [-105, -108, -66, null]}, "seebeck_coefficient_with_scattering_by_density_of_states_microvolt_per_K": {"300 K": [-169, -43, -7, null], "600 K": [-121, -81, -16, null], "900 K": [-87, -77, -25, null]}, "conductivity_over_relaxation_time_1e18_per_ohm_m_s": {"300 K": [0.24, 2.0, 14, null], "600 K": [1.2, 2.2, 14, null], "900 K": [3.6, 4.1, 14, null]}, "undoped_seebeck_coefficient_microvolt_per_K": {"300 K": -275, "600 K": -135, "900 K": -105}, "undoped_seebeck_coefficient_with_scattering_by_density_of_states_microvolt_per_K": {"300 K": -282, "600 K": -126, "900 K": -88}, "undoped_conductivity_over_relaxation_time_1e18_per_ohm_m_s": {"300 K": 0.059, "600 K": 1.2, "900 K": 3.5}, "undoped_carriers_of_each_sign_per_cm3": {"300 K": 2.5e+17, "600 K": 5.6e+18, "900 K": 1.9e+19}, "fermi_level_above_the_conduction_band_bottom_eV": {"300 K": [0.01, 0.13, 0.5, null], "600 K": [0.07, 0.12, 0.49, null], "900 K": [0.16, 0.19, 0.48, null]}, "conductivity_mass_in_electron_masses": {"300 K": [0.13, 0.14, 0.2, null], "600 K": [0.14, 0.15, 0.2, null], "900 K": [0.16, 0.17, 0.2, null]}, "seebeck_mass_in_electron_masses": {"300 K": [0.12, 0.12, 0.16, null], "600 K": [0.13, 0.13, 0.16, null], "900 K": [0.14, 0.14, 0.16, null]}, "highest_power_factor_over_relaxation_time_1e10_W_per_m_K2_s": {"300 K": 1.3, "600 K": 3.5, "900 K": 6.2}, "doping_at_that_power_factor_per_cm3": {"300 K": 4e+18, "600 K": 2e+19, "900 K": 5e+19}, "seebeck_coefficient_at_that_power_factor_microvolt_per_K": {"300 K": -132, "600 K": -103, "900 K": -86}, "with_a_coefficient_of_at_least_100_microvolt_per_K": {"highest_power_factor_over_relaxation_time_1e10_W_per_m_K2_s": {"900 K": 6.0}, "doping_at_that_power_factor_per_cm3": {"900 K": 3e+19}, "seebeck_coefficient_at_that_power_factor_microvolt_per_K": {"900 K": -100}}, "gap_of_these_bands_eV": 0.23}, "structure": {"cell": {"a": 8.42}, "sites": [["Tl", "4a", 0, 0, 0], ["Ba", "8c", 0.25, 0.25, 0.25], ["Sb", "4b", 0.5, 0.5, 0.5], ["O", "24e", 0.2642, 0, 0]], "relaxed_in": "r²SCAN", "starting_structure": "a calculated one from the Open Quantum Materials Database"}, "ground_state": {"method": "r²SCAN", "program": "dft", "energy_above_hull_meV_per_atom": 5, "magnetic_order": "none"}, "notes_on_the_results": {"notes": ["The undoped crystal's own electrons and holes change the coefficient by 10 μV/K or more up to 10¹⁹ per cm³ at 600 K and up to 10¹⁹ at 900 K, and the second set's often at heavier doping and lower temperature too. Those values hang on the gap, and on giving electrons and holes the same relaxation time. r²SCAN usually makes a gap too narrow. HSE06 gives these bands a gap of 1.10 eV.", "The bands have a gap of 0.23 eV, against a gap of 0.21 eV without spin–orbit coupling.", "Within 0.3 eV of their bottom, the conduction bands have minima at Γ (one valley).", "A null Seebeck coefficient at one doping is where the Fermi level would lie over 0.5 eV beyond the gap, which wasn't calculated.", "The highest power factor is sought among the dopings of 10¹⁷ to 10²¹ per cm³ that give the coefficient the carriers' own sign, and leave the Fermi level within 0.5 eV of the gap. At 900 K its coefficient is under 100 μV/K in size, so the carriers' own conduction of heat would leave a poor thermoelectric.", "The remaining notes are on the crystal's structure and ground state.", "The crystal lies 5 meV per atom above another structure of this formula, one built by analogy with a form of Ba₂LaSbO₆, in space group R-3.", "In r²SCAN, a gap as narrow as this crystal's is often half the real one, or less."]}, "run_times": {"this_property": ["r²SCAN+SOC single point with band energies, 2 runs (10 atoms, 5×5×5 k-mesh): 8 s (bands at 20 k-points) and 21 s (bands at 66 k-points) on 16 vCPUs (AMD EPYC).", "r²SCAN+SOC single point with band energies, 2 runs (10 atoms, 5×5×5 k-mesh): 11 s (bands at 7 k-points) and 13 s (bands at 10 k-points) on 4 vCPUs (AMD EPYC).", "BoltzTraP2, band interpolation and Boltzmann transport (10 atoms, 12 bands, 75 irreducible k-points): 12 s on 4 vCPUs (AMD EPYC).", "BoltzTraP2, band interpolation and search for valleys (10 atoms, 12 bands, 75 irreducible k-points): 10 s on 4 vCPUs (AMD EPYC).", "Together these used 11 vCPU-minutes."]}}